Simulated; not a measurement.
{"material": "amorphous Ge₁₅In₁₅Te₇₀", "nominal_atomic_percent": {"Ge": 15.0, "In": 15.0, "Te": 70.0}, "how_its_cells_were_made": "A learned potential (a NEP) cooled 6 melts of about 100 atoms (starting temperature 1200 K) at 0.7 K/ps, under 0.3 GPa, and another, PET-MAD, annealed them. VASP, in r²SCAN+rVV10 without spin, then relaxed each glass's atoms and volume at 0 K. The melts were cooled under a load, which was chosen to bring six trial glasses near their measured densities. So fast a quench leaves more disorder than a real glass has, and the composition may really crystallise or unmix.", "cell": "Number 6 of 6. One cell's values scatter about the glass's.", "atoms_in_the_cell": {"Ge": 15, "In": 16, "Te": 72}, "structure": {"method": "A learned potential's quench, last relaxed in r²SCAN+rVV10 by our DFT code.", "cubic_cell_side_angstrom": 15.34, "positions_angstrom": {"Ge": [[8.97, 8.19, 8.11], [3.84, 9.31, 1.81], [13.9, 1.94, 8.24], [9.25, 9.41, 10.37], [5.86, 4.36, 8.39], [12.22, 2.51, 0.73], [7.05, 4.03, 13.3], [2.23, 7.51, 13.7], [5.91, 10.11, 7.92], [14.96, 4.72, 0.28], [1.79, 11.26, 13.58], [10.61, 4.29, 0.16], [2.25, 4.7, 3.34], [5.27, 11.97, 5.07], [8.12, 14.64, 4.98]], "In": [[14.87, 5.61, 6.44], [1.96, 14.3, 10.79], [10.93, 12.85, 14.24], [11.26, 8.16, 2.19], [8.42, 2.11, 7.45], [15.24, 14.04, 7.06], [7.71, 8.67, 4.27], [9.84, 11.75, 3.26], [9.5, 0.97, 13.02], [3.25, 13.14, 0.97], [15.33, 5.81, 10.72], [5.67, 2.55, 4.66], [12.15, 0.4, 4.5], [0.64, 1.37, 1.68], [8.25, 12.99, 11.39], [1.27, 9.67, 10.41]], "Te": [[7.85, 0.36, 10.69], [2.38, 0.5, 3.77], [8.38, 4.41, 9.03], [1.66, 10.05, 3.06], [3.84, 0.06, 14.77], [6.42, 7.73, 9.12], [10.67, 11.59, 10.87], [3.69, 11.76, 7.54], [12.43, 5.58, 7.99], [2.34, 3.54, 0.98], [8.89, 7.39, 13.76], [12.2, 6.34, 15.27], [9.83, 0.1, 8.76], [6.21, 14.14, 6.64], [14.87, 11.21, 6.69], [12.61, 8.64, 8.68], [8.49, 6.16, 5.28], [6.51, 6.48, 12.69], [0.93, 1.59, 11.18], [14.47, 7.65, 4.61], [2.81, 12.55, 3.75], [0.13, 8.94, 14.13], [7.29, 9.75, 12.15], [4.94, 0.72, 2.72], [8.27, 10.42, 6.6], [13.05, 10.19, 1.04], [2.11, 8.91, 7.86], [14.15, 8.38, 11.21], [11.85, 14.94, 12.66], [1.18, 2.45, 8.57], [0.2, 12.13, 11.39], [0.5, 12.61, 0.35], [8.53, 1.96, 4.59], [9.76, 3.81, 12.97], [3.52, 8.75, 11.83], [7.43, 13.22, 2.9], [11.99, 12.9, 1.6], [4.81, 5.14, 3.92], [13.4, 11.83, 4.41], [11.43, 9.78, 4.78], [4.28, 4.67, 10.51], [14.75, 14.67, 4.35], [11.89, 10.28, 13.83], [7.63, 0.35, 14.96], [5.41, 6.44, 6.75], [1.51, 5.09, 12.97], [5.44, 1.91, 7.44], [5.29, 2.61, 11.99], [6.66, 3.23, 0.36], [3.66, 6.98, 0.53], [13.5, 14.87, 9.07], [8.72, 9.4, 1.74], [4.13, 13.75, 12.56], [0.91, 6.87, 2.58], [13.12, 3.89, 10.1], [13.79, 2.69, 13.99], [4.9, 10.99, 0.18], [2.55, 14.43, 7.94], [1.6, 6.17, 8.4], [6.04, 11.54, 10.29], [10.92, 0.5, 1.91], [10.45, 7.35, 11.47], [8.68, 4.71, 1.86], [10.5, 13.67, 5.6], [15.01, 15.22, 14.86], [10.85, 5.81, 3.77], [12.63, 11.45, 8.5], [13.9, 3.29, 2.56], [12.27, 2.58, 6.28], [8.09, 12.89, 14.26], [0.9, 3.45, 5.19], [4.95, 8.99, 4.2]]}}, "density": {"method": "The volume that VASP's r²SCAN+rVV10 gave after the learned potential's quench.", "known_error": "It was about 4% under the measured density in 32 chalcogenide glasses and films.", "g_per_cm3": 5.57}, "thermal_conductivity": {"method": "Calculated by the harmonic theory of Allen and Feldman, in r²SCAN+rVV10 without spin, by our plane-wave PAW DFT code. That relaxed the cell's atoms again at its volume, to 0.003 eV/Å, and found its force constants by perturbation theory, at 300 eV and Γ. They were interpolated to 4×4×4 wavevectors, with the long-ranged forces of the Born charges. A mode's diffusivity sums its couplings to the others by the heat flux, and we gave that sum's delta function a Gaussian's standard deviation of 0.27 meV, which is four spacings of the lower half of the modes. The modes have Bose–Einstein statistics, and the structure is frozen at every temperature. Anharmonicity, the long free paths of sound waves, any electrons' heat and a film's interfaces are left out.", "known_error": "It usually reads low, and it failed its check on changes. For about 35 chalcogenide glasses and films at room temperature, it gave a median of about 0.75 of the measured value, and 0.6 to 1.15 for eight in ten. Most bulk selenides read about 0.7, as did Ge₂Sb₂Te₅, the best-measured film, while one laboratory's films and two Te-rich glasses mostly read high. It followed the changes among bulk Ge–Ga–Se glasses, but among like tellurides it did worse than assuming none. Other temperatures are unchecked, and many such glasses soften or crystallise below 600 K.", "at_300_k_w_per_m_k": 0.125, "along_x_y_and_z_at_300_k_w_per_m_k": [0.0975, 0.153, 0.124], "by_temperature_w_per_m_k": {"100 K": 0.118, "150 K": 0.122, "200 K": 0.124, "250 K": 0.124, "300 K": 0.125, "400 K": 0.125, "500 K": 0.125, "600 K": 0.126}}, "dielectric_response": {"method": "Perturbation theory in r²SCAN+rVV10 by our DFT code, on one shifted k-point, with the ions' part from the harmonic modes at Γ. One soft mode can dominate that part in a cell.", "known_error": "These weren't checked against measurements, and defect levels in a quenched cell's gap can inflate them. In 99 chalcogenide cells the electronic constant was a median 6% above that of a method in VASP, and the static one 9%. In this cell, the program warned that the k-points may be too few for this response.", "electronic_dielectric_constant": 14.9, "static_dielectric_constant": 27.4, "mean_born_charges_e": {"Ge": 2.3, "In": 2.82, "Te": -1.11}}, "run_times": ["r²SCAN+rVV10 relaxation, perturbation theory with a field and Allen–Feldman sums in our DFT code (103 atoms): 3,196 s on 16 vCPUs (AMD EPYC)."]}